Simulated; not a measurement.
{"formula": "Ba2CoCl6", "space_group": "P2_1/c", "property": "effective masses", "method": {"name": "r²SCAN+U+rVV10 without spin–orbit coupling or phonons, as the bare bands' conductivity masses, averaged over each edge's carriers at 300 K", "program": "The DFT code and BoltzTraP2 26.3.1"}, "notes": ["A carrier's mass is the harmonic mean over directions.", "The distance to the next band is the least at one k-point, among the states within 0.1 eV of the edge.", "The moments are held in their order, which a real crystal may have lost at 300 K. Another order, even of nearly the same energy, can halve or double a heavy mass.", "Values are capped at 50 mₑ. A heavier mass is only rough, and the interpolation's noise can make it far too light.", "These masses can depend strongly on the U, and with the same U two codes differed by a quarter in one of our tests. Real carriers in such a crystal may hop as small polarons, which are left out.", "Coordinates of k are in the reciprocal axes of the conventional cell.", "The remaining notes are on the crystal's structure and ground state.", "In our tests on five chlorides and bromides, the gap in r²SCAN with a U was up to 1.5 eV too narrow.", "r²SCAN+U+rVV10 can choose the wrong magnetic order, or give one to a crystal that really has none."], "caution": "Some of these results are doubtful; see the notes after them.", "structure": {"cell": {"a": 9.058, "b": 8.08, "c": 15.588, "beta": 125.18}, "sites": [["Ba", "4e", 0.0257, 0.2204, 0.4055], ["Ba", "4e", 0.4332, 0.1061, 0.2961], ["Co", "4e", 0.2996, 0.6425, 0.4317], ["Cl", "4e", 0.0102, 0.0783, 0.2055], ["Cl", "4e", 0.2113, 0.1032, 0.6357], ["Cl", "4e", 0.249, 0.5679, 0.5701], ["Cl", "4e", 0.286, 0.5735, 0.961], ["Cl", "4e", 0.3634, 0.7304, 0.3034], ["Cl", "4e", 0.3695, 0.149, 0.9253]], "relaxed_in": "r²SCAN+U+rVV10 (U = 2.3 eV on Co)", "starting_structure": "a measured one from the Crystallography Open Database"}, "values": {"electron_mass_mₑ": "over 50", "electron_masses_by_direction_mₑ": {"along b": "over 50", "along a": "over 50", "normal to the ab plane": "over 50"}, "electron_density_of_states_mass_mₑ": 13, "effective_density_of_conduction_states_at_300_K_per_cm3": 1.2e+21, "conduction_bottom_at": "Γ", "distance_to_the_next_conduction_band_of_its_spin_eV": 0.04, "hole_mass_mₑ": 4.0, "hole_masses_by_direction_mₑ": {"along b": 1.5, "at 25° from [101]": 17, "at 10° from [10−1]": 32}, "hole_density_of_states_mass_mₑ": 4.9, "effective_density_of_valence_states_at_300_K_per_cm3": 2.7e+20, "valence_top_at": "zone-boundary point k = (0.5, 0.5, 0)", "distance_to_the_next_valence_band_of_its_spin_eV": 0.08}, "ground_state": {"method": "r²SCAN+U+rVV10", "program": "dft", "energy_above_hull_meV_per_atom": 8, "magnetic_order": "antiferromagnetic", "kind_of_order_is_decided_in_this_method": false}, "notes_on_the_results": {"notes": ["Electrons, whose edge lies at Γ: 52 mₑ along b, 95 along a and 2400 normal to the ab plane, with a harmonic mean of 99. Their density-of-states mass, with all bands and valleys, is 13.4 mₑ. At the edge's own wavevector, the next band of its spin lies 0.08 eV higher. Among the states within 0.1 eV of the edge, that vertical distance falls to about 0.04 eV.", "The remaining notes are on the crystal's structure and ground state.", "The magnetic order is undecided, since the lowest states are too close to rank with confidence."], "on_the_method": {"known_error": "We have no test on magnets or on bands as narrow as its electrons' and holes', whose masses depend strongly on the functional and the U, and whose real carriers often hop as small polarons."}}, "run_times": {"this_property": ["r²SCAN+U+rVV10 single point with band energies, 9 runs (36 atoms, 48 k-points, spin-polarised): from 58 s (bands at 1 k-point) to 5.3 min (bands at 160 k-points) on 16 vCPUs (AMD EPYC), summing to 29 min.", "BoltzTraP2, band interpolation and Boltzmann transport (36 atoms, 26 bands, 463 irreducible k-points): 7 s on 4 vCPUs (AMD EPYC).", "Together these used 7.8 vCPU-hours."]}}